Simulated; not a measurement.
{"formula": "BaMg2As2", "space_group": "P-3m1", "property": "point defect", "of": {"defect": "interstitial Ba"}, "method": {"name": "r²SCAN+rVV10 supercell at one k-point, searched from several starting structures in PBEsol, corrected for its size, and set against HSE06's band edges", "program": "VASP 6.6.1, with our DFT code for the band edges and the permittivity, and pydefect 0.10.1 for the correction", "known_error": "This sort of defect wasn't checked systematically, but donors' levels deeper than 0.1 eV were 0.4 eV from measured ones on average, and anion vacancies' 0.6 eV; formation energies were 0.5 eV off for Schottky and Frenkel pairs, nearly all in halides, and a like calculation of neutral oxygen vacancies was 0.8 eV off."}, "notes": ["Charges from +2 to 0 were calculated, in a supercell of 50 atoms whose images lie 10.9 Å apart. There, at one mean-value k-point, away from Γ, VASP relaxed six defect structures with PBEsol, and then, with r²SCAN+rVV10, the best at each charge that the defect held. A relaxation stops, often at its first step in the second functional, once it is predicted to gain under 4 meV more in the first or 8 meV in the second, and that gain is counted. One that runs out of steps may have up to 50 meV left. The size correction (after Kumagai and Oba) uses a static permittivity of 13.5 to 15.6 by axis.", "Only its likeliest places were calculated, so a lower one may have been missed. Only the nearest neighbours are listed, so longer bonds may be left out.", "The remaining notes are on the crystal's structure and ground state.", "The gap in r²SCAN+rVV10 is typically 20 to 30% too narrow, by our tests."], "caution": "Some of these results are doubtful; see the notes after them.", "structure": {"cell": {"a": 4.47, "c": 7.724}, "sites": [["Ba", "1a", 0, 0, 0], ["Mg", "2d", "1/3", "2/3", 0.3772], ["As", "2d", "1/3", "2/3", 0.7265]], "relaxed_in": "r²SCAN+rVV10", "starting_structure": "a calculated one from the Materials Project"}, "values": {"host_band_gap_eV": 1.67, "stable_charges": [2, 1, 0], "further_charges_may_be_stable": true, "transition_levels": [{"charges": "+2/+1", "above_valence_band_eV": 1.57, "below_conduction_band_eV": 0.1, "kind": "shallow donor"}, {"charges": "+1/0", "above_valence_band_eV": 1.64, "below_conduction_band_eV": 0.03, "kind": "shallow donor"}], "formation_energy_with_fermi_level_at_valence_band_top_eV": {"+2": 0.31, "+1": 1.88, "0": 3.52}, "formation_energy_with_fermi_level_in_mid_gap_eV": 1.98, "growth_for_these_energies": {"favours_the_defect": "most", "chemical_potentials_from_elements_at_0_K_eV": {"Ba": -0.6}, "in_equilibrium_with": ["elemental Mg", "solid Ba₂MgAs₂ (structure by analogy)"]}, "opposite_growth": {"chemical_potentials_from_elements_at_0_K_eV": {"Ba": -3.13}, "in_equilibrium_with": ["solid Mg₃As₂ from the Materials Project", "solid MgAs₄ from the Materials Project"], "adds_to_formation_energy_eV": 2.53}}, "ground_state": {"method": "r²SCAN+rVV10", "program": "our DFT code", "energy_above_hull_meV_per_atom": 0, "magnetic_order": "none"}, "notes_on_the_results": {"notes": ["Aligned by the mean electrostatic potential, HSE06's valence-band top lies 0.21 eV below r²SCAN+rVV10's, and its conduction-band bottom 0.11 eV above r²SCAN+rVV10's, whose gap is 1.35 eV with the supercell's settings. Unless it is said below, a deep level stays put while those edges move, so its depth changes by that edge's shift.", "The level (+2/+1) is shallow: no deeper state of its electron was found by a search that began in PBEsol, and a hydrogen-like model with a calculated band mass of 0.38 free-electron masses binds it by roughly 0.1 eV. The level (+1/0) is shallow: no deeper state of its electron was found by a search that began in PBEsol, and a hydrogen-like model with a calculated band mass of 0.38 free-electron masses binds it by roughly 0.026 eV.", "At a charge of +2, it has 6 Mg at 3.06 Å, 6 As at 3.16 Å and 2 Ba at 3.93 Å.", "From its element at 0 K, whatever else that would form, it costs 0.60 eV less.", "No run was made at a negative charge, since the search stops where PBEsol shows no level of the defect's own for more electrons, so such a state isn't ruled out."]}, "run_times": {"this_property": ["Our DFT code, r²SCAN single point, 2 runs (5 atoms): 5 s (75 k-points) and 10 s (375 k-points) on 4 vCPUs (AMD EPYC).", "Our DFT code, r²SCAN single point with band energies, 4 runs (5 atoms): from 6 s (75 k-points, bands at 12 k-points) to 11 s (75 k-points, bands at 68 k-points) on 4 vCPUs (AMD EPYC), summing to 33 s.", "Our DFT code, HSE06 single point with band energies (5 atoms, 144 k-points, bands at 1 k-point): 24 s on 16 vCPUs (AMD EPYC).", "Our DFT code, r²SCAN DFPT Γ-point phonons, permittivity and Born charges with their ground state (5 atoms, 144 k-points, 320-point k-mesh for the density and further k-points of its own for the field's response): 25 s on 16 vCPUs (AMD EPYC).", "pydefect, finite-size charge corrections, 5 runs: 2 to 3 s each on 4 vCPUs (Intel Xeon), summing to 11 s.", "Its runs, timed or not, include those on the perfect crystal, and any on an element, but not those behind its hull of competing phases."]}}